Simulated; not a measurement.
{"formula": "Sr5In2Bi6", "space_group": "Pbam", "property": "surface energy and work function", "of": {"face": "(1 2 0)", "terminations": ["Sr, with SrBi at 0.90 Å beneath it as cut", "SrBi, with 2 Bi at 0.39 Å beneath it as cut"]}, "method": {"name": "r²SCAN+rVV10 on a slab", "program": "dft", "known_error": "In our r²SCAN tests, work functions were 0.2 eV too low on average and up to 0.7 (37 faces of 16 crystals), and five elements' mean surface energies within 21% of measurement; compounds' are untested."}, "notes": ["The surface stress is rough: in our test on one face of a metal, it went from 0.8 to 1.9 N/m with the mesh and the thickness.", "The cut breaks 12.2 Sr–Bi (3.36 to 3.53 Å), 1.4 Sr–Sr (3.93 Å) and 0.7 Bi–Bi (3.07 Å) bonds per nm², for the two new faces together.", "The slab's two sides differ, so its energy and stress are their means, and any pair of numbers is in the order of the terminations.", "The slab is bare and stoichiometric. A learned potential (PET-OMat) chose its cut and starting positions, from which r²SCAN+rVV10 relaxed it, with its middle held. A reconstruction may have been missed, and no other thickness was tried.", "The values leave out spin–orbit coupling."], "structure": {"cell": {"a": 7.837, "b": 24.669, "c": 4.758}, "sites": [["Sr", "2a", 0, 0, 0], ["Sr", "4g", 0.0355, 0.4112, 0], ["Sr", "4g", 0.2311, 0.2448, 0], ["In", "4h", 0.1807, 0.1208, 0.5], ["Bi", "4g", 0.0386, 0.8642, 0], ["Bi", "4h", 0.0077, 0.6882, 0.5], ["Bi", "4h", 0.1956, 0.5024, 0.5]], "relaxed_in": "r²SCAN+rVV10", "starting_structure": "a calculated one from the Materials Project", "slab": {"atoms": 52, "thickness_A": 13.2, "surface_cell": {"a": 4.76, "b": 29.23, "gamma": 90.0}}}, "values": {"mean_surface_energy_J_per_m2": 0.54, "work_function_eV": [3.29, 4.0], "mean_tensile_surface_stress_averaged_over_directions_N_per_m": 0.4, "outer_atoms_move_out_from_slab_middle_A": [{"Sr": -0.2}, {"Sr": -0.29, "Bi": 0.01}]}, "ground_state": {"method": "r²SCAN+rVV10", "program": "dft", "energy_above_hull_meV_per_atom": 0, "magnetic_order": "none"}, "notes_on_the_results": {"notes": ["Another cut of this face gives 0.52 J/m²."]}, "run_times": {"this_property": ["The learned potential PET-OMat, first guess at the structure, which DFT may not use (26 atoms): 9 s on 4 vCPUs (AMD EPYC).", "The learned potential PET-OMat, screening and relaxations of candidate slabs, 3 runs (at most 112 atoms): from 60 s (1 face) to 12 min (13 faces) on 16 vCPUs, summing to 15 min.", "r²SCAN+rVV10 relaxation in a fixed cell (52 atoms, 16 k-points, cell with vacuum, 5 steps): 10 s on one H100 GPU.", "r²SCAN+rVV10 relaxation in a fixed cell (104 atoms, 8 k-points, cell with vacuum, 6 steps): 6.0 min on 16 vCPUs (AMD EPYC).", "r²SCAN+rVV10 single point, 3 runs: from 58 s (26 atoms, 240 k-points) to 4.9 min (104 atoms, 12 k-points, cell with vacuum) on 16 vCPUs (AMD EPYC), summing to 8.7 min.", "r²SCAN+rVV10 single point (52 atoms, 120 k-points): 7 s on one H100 GPU.", "r²SCAN+rVV10 relaxation in a fixed cell, 2 runs (cell with vacuum): 97 s (26 atoms, 40 k-points, 5 steps) and 5.2 min (52 atoms, 16 k-points, 6 steps) on 16 vCPUs (Intel Xeon).", "r²SCAN+rVV10 single point, 4 runs: from 62 s (26 atoms, 84 k-points, cell with vacuum) to 2.9 min (52 atoms, 36 k-points, cell with vacuum) on 16 vCPUs, summing to 7.8 min.", "Together these used 12 vCPU-hours and 17 s of an H100.", "These runs were for 4 cuts of its faces together."]}}